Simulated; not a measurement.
{"formula": "Ca2LaZn", "space_group": "P4mm", "property": "Bader charges", "method": {"name": "r²SCAN, with Bader's analysis of the density", "program": "our DFT code", "known_error": "In our tests on over 100 crystals, our DFT code's and VASP's mean charges of an element differed by 0.01 e in the median, and by about 0.3 e at most, in perchlorates, where our DFT code's match a calculation with all the electrons."}, "notes": ["Sites are numbered by element in the order of the structure's list, and are given only where an element's atoms differ by 0.05 e or more.", "A Bader charge is not an oxidation state: in a salt it's usually smaller, and in an alloy it also counts how the atoms share the space.", "Our own script averages the atoms' charges, and gives any maximum of the density on a bond between two like atoms of a non-metal or metalloid to those atoms.", "Electrons between the atoms, as in an electride, count as an atom's unless the density has a maximum there."], "caution": "The crystal's structure or ground state is in some doubt; see the notes after the results.", "structure": {"cell": {"a": 3.725, "c": 9.745}, "sites": [["Ca", "1a", 0, 0, 0], ["Ca", "1b", 0.5, 0.5, 0.3156], ["La", "1a", 0, 0, 0.6323], ["Zn", "1b", 0.5, 0.5, 0.8196]], "relaxed_in": "r²SCAN", "starting_structure": "a calculated one from the Alexandria database"}, "values": {"mean_charges_e": {"Ca": 0.8, "La": 0.16, "Zn": -1.76}, "charges_of_unlike_sites_e": {"Ca1": 1.12, "Ca2": 0.48}, "mean_basin_volumes_Å3": {"Ca": 26.8, "La": 43.1, "Zn": 38.6}}, "ground_state": {"method": "r²SCAN", "program": "our DFT code", "energy_above_hull_meV_per_atom": 31, "magnetic_order": "antiferromagnetic"}, "notes_on_the_results": {"notes": ["The remaining notes are on the crystal's structure and ground state.", "Another structure of this formula, one from Alexandria in space group I4/mmm, lies 25 meV per atom below the crystal.", "DFT often gives a metal weak moments that the real one lacks, so this one's may not be real."]}, "run_times": {"this_property": ["Our DFT code, r²SCAN single point with Bader charges (8 atoms, 784 k-points, spin-polarised): 4.6 min on 16 vCPUs (Intel Xeon)."]}}